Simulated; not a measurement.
{"formula": "C6H6Li2O6", "space_group": "C2/m", "property": "refractive index and optical absorption", "method": {"name": "r²SCAN+rVV10 by independent particles, moved to HSE06's gap, without excitons, local fields, phonons or spin–orbit coupling", "program": "dft", "known_error": "In our tests on 54 crystals with direct gaps over 1.2 eV, it missed the refractive index measured below the gap by 3% on average, while Abbe numbers were about a quarter too high, and absorption near the edge was often only half the measured."}, "notes": ["Local fields, which are strong in a molecule or a molecular ion, would lower the index most along its bonds, and can halve the birefringence, though they hardly changed a carbonate's.", "The onsets share the error of HSE06's gap. In our tests on 150 semiconductors to which it gave 1 to 4 eV, HSE06 missed the measured gap by 0.3 eV on average, and was up to about 1 eV too narrow in ionic ones.", "Coordinates of k are in the reciprocal axes of the conventional cell.", "The remaining notes are on the crystal's structure and ground state.", "The gap in r²SCAN+rVV10 is typically 20 to 30% too narrow, by our tests."], "values": {"refractive_index_at_long_wavelengths": 1.91, "electronic_permittivity": 3.66, "refractive_index_at_589_nm": 2.14, "refractive_index_at_589_nm_by_polarisation": {"along b": 2.05, "at 28° from c": 2.1, "at 54° from a": 2.26}, "birefringence_at_long_wavelengths": 0.355, "birefringence_at_589_nm": 0.213, "abbe_number": null, "onset_of_direct_absorption_at_1_per_μm_eV": 2.43, "onset_above_band_gap_eV": 0.02, "onset_of_direct_absorption_at_10_per_μm_eV": 2.47, "direct_absorption_at_589_nm_per_μm": 0, "efficiency_of_an_ideal_solar_cell_0.5_μm_thick_by_direct_absorption_percent": 13.6}, "structure": {"cell": {"a": 15.827, "b": 6.237, "c": 7.889, "beta": 116.31}, "sites": [["Li", "4i", 0.101, 0, 0.0493], ["Li", "4i", 0.2828, 0, 0.9333], ["H", "4i", 0.1649, 0, 0.5212], ["H", "4i", 0.4874, 0, 0.1684], ["H", "8j", 0.175, 0.3175, 0.2933], ["H", "8j", 0.2445, 0.174, 0.2476], ["C", "4i", 0.0165, 0, 0.336], ["C", "4i", 0.0832, 0, 0.6795], ["C", "4i", 0.0948, 0, 0.5143], ["C", "4i", 0.4112, 0, 0.3355], ["C", "4i", 0.4179, 0, 0.5345], ["C", "4i", 0.493, 0, 0.3106], ["O", "4i", 0.0213, 0, 0.1817], ["O", "4i", 0.1491, 0, 0.8456], ["O", "4i", 0.3287, 0, 0.2012], ["O", "4i", 0.3405, 0, 0.5454], ["O", "8j", 0.1857, 0.256, 0.1901]], "relaxed_in": "r²SCAN+rVV10", "starting_structure": "a measured one from the Crystallography Open Database"}, "ground_state": {"method": "r²SCAN+rVV10", "program": "dft", "energy_above_hull_meV_per_atom": 170, "magnetic_order": "none"}, "notes_on_the_results": {"notes": ["Every transition is moved up by 0.69 eV, which makes the least direct gap 2.43 eV, as in HSE06. That is also its band gap, to within 0.02 eV.", "The transition across r²SCAN+rVV10's least direct gap, at a point near k = (0.02, 0.4, −0.01), is weak: its Kane energy 2|p|²/m is 0.30 eV, as a mean over polarisations. The first transition at that point whose mean Kane energy is 1 eV or more lies 1.12 eV higher. But absorption is strong just above that gap, so the transition across the least direct gap doesn't describe the edge.", "Some polarisation reaches 1 per μm at 2.43 eV, and at 2.64 eV all of them do, a spread of 0.21 eV. The first polarisation lies along b and the last nearly perpendicular to the bc plane, 90° apart.", "Up to 9 eV, the mean ε₂, smoothed, has 6 peaks, of which the lowest in energy and the most prominent are 2.2 at 2.6 eV, 3.0 at 3.1 eV, 8.0 at 3.7 eV and 3.3 at 5.7 eV.", "The mean index rises by 0.3207 from 656 to 486 nm, for an Abbe number of 3.6, which doesn't count, since the crystal absorbs at or near those wavelengths.", "Sunlight (AM1.5G) offers 7.3 mA/cm² above the band gap of 2.41 eV, of which a film 500 nm thick on a mirror, with no reflection at its front, absorbs 7.0. With only the radiative loss of a perfect absorber with that gap, a film's efficiency would be 13.6%."]}, "run_times": {"this_property": ["HSE06 single point with band energies (40 atoms, 36 k-points, bands at 6 k-points): 42 s on 16 vCPUs (AMD EPYC).", "r²SCAN+rVV10 single point with independent-particle optics, 2 runs (40 atoms, 48 k-points): 18 s (1 k-point for the optics, 51 empty bands) and 4.8 min (90 empty bands) on 16 vCPUs (AMD EPYC).", "Together these used 93 vCPU-minutes."]}}